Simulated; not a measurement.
{"property": "capture of carriers at a defect's level", "host": "Hf₀.₅Zr₀.₅O₂ in hafnia's polar orthorhombic form, with Hf and Zr in alternate (001) planes", "formula": "HfZrO4", "space_group": "Pc", "defect": "Mg on a site of Hf next to N on a site of O", "symbol": "Mg_Hf–N_O", "level": "(+1/0)", "lies_on": "site 2 of O's 4 kinds (2 Hf and 1 Zr at a mean 2.11 Å in the crystal)", "series": ["Capture at the levels of Mg_Hf–N_O in Hf₀.₅Zr₀.₅O₂ in hafnia's polar orthorhombic form, with Hf and Zr in alternate (001) planes", "Capture at the (+1/0) level of Mg_Hf in Hf₀.₅Zr₀.₅O₂ in hafnia's polar orthorhombic form, with Hf and Zr in alternate (001) planes, alone and with a neighbouring defect", "Capture at the (+1/0) level of N_O in Hf₀.₅Zr₀.₅O₂ in hafnia's polar orthorhombic form, with Hf and Zr in alternate (001) planes, alone and with a neighbouring defect"], "method": "Every value is calculated by DFT, and not measured, in our plane-wave PAW DFT code. Each is under its method's name: the screened hybrid HSE06; DD-r²SCAN, which is r²SCAN with a share of 1/ε∞ = 0.205 of unscreened exact exchange; the middle-range hybrid HISS; or plain r²SCAN, whose gap is too narrow. The cell has 144 sites, on r²SCAN's lattice, with one mean-value k-point and smooth cutoffs centred on 510 eV (HSE06 and HISS) and 540 eV (DD-r²SCAN and r²SCAN). Each charge's start came from a search of many sites, shapes and spins in r²SCAN and HSE06, on an earlier build. HSE06 relaxed those starts. To find two states that a downhill path joins, one charge's structure is then given the other charge and relaxed. Each method relaxed both states at those spins, and followed each along the line through the minima, with closed shells kept unpolarised. Lower electronic states were searched for at both minima's structures, and not at the other points. The points take a looser SCF tolerance than the default, which moved a test's energy by under 0.2 meV. Where the carrier leaves its orbital on the defect, the difference of the two curves is extended as a straight line. Levels have Kumagai and Oba's correction (Phys. Rev. B 89, 195205), and count from that method's own band edges. The ions beyond the cell are added, as a second vibration that a point charge displaces, to the relaxation energies, Huang–Rhys factors, light, barriers and cross-sections. Cross-sections follow Alkauskas, Yan and Van de Walle (Phys. Rev. B 90, 075202), on each method's anharmonic curves. All take HSE06's electron–phonon coupling with the bands within 26 meV of the edge, uncorrected for the cell's charge, and a point charge's Sommerfeld factor at HSE06's harmonic mean mass. That analysis is by our own code. There is no spin–orbit coupling, dispersion term, vibrational entropy or narrowing of the gap by vibrations.", "lab_check": {"result": "This kind missed most of the marks that were set before it was compared with measurements. Only its levels passed. The figures are HSE06's, mostly for Si, Ge and GaN, and no gate oxide or silicon nitride was checked.", "levels": "Passed in HSE06 and DD-r²SCAN, and missed in the other two. 55 of 57 were found, and missed by 0.13 eV on average (10% of the gap), and by up to 0.67. DD-r²SCAN's missed by 0.13, HISS's by 0.18 and r²SCAN's by 0.28. Differences within a host missed by 0.14 eV, which is 90% of their mean size, though those over 0.2 eV had the right sign in 93% of pairs. The only three in oxides (Ga₂O₃ and ZnO) were all about 0.4 eV too shallow (34 to 71% of their depth). HSE06's gaps of GaN and AlN are 8% too narrow, and the other hybrids' 5 to 16% too wide. Oxides' gaps may be further off.", "relaxation_energies": "Missed. 20 were too large by 0.17 eV on average (53% of the measured mean), as an offset and not a factor, and the other hybrids' were larger still. In GaN about 0.07 eV of that comes from how the measured ones are defined. Changes within a host were good to 28%, and those over 0.1 eV had the right sign in 96% of pairs. Ten phonon energies were 37% too low, largely as they leave out the ions beyond the cell.", "light": "Missed. All 16 energies were too low, by 0.45 eV on average (17%; DD-r²SCAN's missed by 12% and HISS's by 11%) and by up to 1.3 in ZnO, though changes over 0.2 eV within a host all had the right sign. Ten widths in GaN were within 11% on average, but their order was unreliable.", "cross_sections": "Missed badly. 30 of 44 got a value. The 16 that release under three times their relaxation energy were off by a median factor of 10, and by up to 10⁵. The other 14 were off by a median factor of about 6,000, and by up to 10¹⁰ or more, nearly all too low, as were all 7 at attractive centres.", "barriers": "Missed. The cross-sections' own had a value for only 11, which missed by 0.02 eV on average, or as much as their size. Of the 16 classical barriers on the curves, 8 were under 0.1 eV, and the rest were 0.12 to 2.3 eV. So a high barrier or a small cross-section here doesn't show that the real capture is slow."}, "known_error": "A random sample, of 69 levels of 25 defects, was repeated in HSE06 in a cell about twice as large, at one k-point. In gaps over 2 eV the levels moved by 0.3% of the gap on average, the relaxation energies by 1.5% of their mean and the barriers by 5% of theirs. In narrower gaps those were 1.3%, 7% and 27%, the last mostly in a few cases. Cross-sections typically moved under twofold, but at worst by over 10⁵ (in Ge). By the later, fuller set of those repeats, about one in nine distances between the minima, and one in seven Huang–Rhys factors, moved by 10% or more. Searching 26 crossings in all coordinates changed their barriers by about 20% of their mean, and lowered 5 by over 0.1 eV. In a small cell, VASP's HSE06 repeated 172 sums of the two relaxation energies to 0.3% of their mean in the wider gaps, and to 0.5% in the narrower. In one more it ended in another electronic state, and was 55% higher. A barrier that rests on an extended curve is rough. Searching 61 defects again, with three times the random moves, found a lower state at 7 of their 183 stable charges (4%).", "definitions": "Q is the mass-weighted distance along the straight line from the higher charge's minimum (x = 0) to the lower's (x = 1). A charge's relaxation energy is its energy at the other's structure above its own minimum. Its phonon energy is from the cell's curvature along Q about that minimum, and its Huang–Rhys factor counts the phonons in its relaxation. A barrier on the curves is the least classical energy at which the two states meet, with the carrier at its band's edge. Tunnelling or a crossing off the line can make a real activation energy far lower, and a repulsive centre's field adds to it. Marcus's is (released − λ)²/4λ, for the mean relaxation energy λ, where the two are within twofold. A capture is inverted if it releases more than the final charge's relaxation energy. Light's energies are vertical ones, between the level and that band's edge. They're given where they lie in the gap and both charges keep the carrier on the defect, and don't show that it glows. A width is at half height, for a Gaussian. It takes one vibration along the line for all those in the cell, and so is narrower than they would give wherever soft and stiff ones both take part. A cross-section is for direct capture by many phonons alone, into one final structure, and is the coefficient over √(3kT/m), with the density-of-states mass. It leaves out capture through excited or hydrogen-like states, other vibrations, Auger capture and light, so a real one can be far larger. The carrier is taken to be in its band, though many oxides trap holes by themselves. A host's atom between the sites, with an empty site beside it, has sometimes just swung aside by about 1 Å, with its bonds whole. A small v is a vacancy.", "notes_with_values_in_HSE06_unless_they_name_another_method": ["In this host HSE06 traps a hole with no defect, about 0.35 eV from its band's edge. So a defect binds one only by as much as its level is deeper than that.", "Some of these results are doubtful; see the notes after them."], "band_gap_eV": {"HSE06": 5.62, "DD-r²SCAN": 6.33, "HISS": 6.49, "r²SCAN": 4.47}, "level_above_valence_band_eV": {"HSE06": 2.12, "DD-r²SCAN": 2.49, "HISS": 2.64, "r²SCAN": 1.36}, "distance_between_the_minima_u½Å": {"HSE06": 2.45, "DD-r²SCAN": 2.45, "HISS": 2.45, "r²SCAN": 2.34}, "longest_move_of_an_atom_Å": {"HSE06": 0.25, "DD-r²SCAN": 0.26, "HISS": 0.26, "r²SCAN": 0.25}, "part_of_each_relaxation_energy_from_ions_beyond_the_cell_eV": 0.29, "states": [{"charge": 1, "net_spin_μB": 2, "structure_in_HSE06": "One N lies 0.53 Å from a 3-fold site of O, with 1 O at 1.24 Å, 1 Hf at 2.32 Å, 1 Mg at 2.36 Å and 2 Zr at 2.60 to 2.92 Å. One Mg lies 0.49 Å from a 7-fold site of Hf, with 6 O at 1.92 to 2.34 Å and 1 N at 2.36 Å. Those two atoms are 2.36 Å apart. Of the host's other atoms, these have drawn apart: Hf–O from 2.14 to 3.26 Å.", "relaxation_energy_eV": {"HSE06": 1.36, "DD-r²SCAN": 1.42, "HISS": 1.51, "r²SCAN": 1.17}, "phonon_energy_meV": {"HSE06": 40, "DD-r²SCAN": 41, "HISS": 42, "r²SCAN": 39}, "Huang_Rhys_factor": {"HSE06": 30.0, "DD-r²SCAN": 31.0, "HISS": 32.0, "r²SCAN": 26.0}}, {"charge": 0, "net_spin_μB": 1, "structure_in_HSE06": "One N lies 0.44 Å from a 3-fold site of O, with 1 O at 1.36 Å, 1 Hf at 2.20 Å, 2 Zr at 2.30 to 2.80 Å and 1 Mg at 2.43 Å. One Mg lies 0.36 Å from a 7-fold site of Hf, with 6 O at 1.95 to 2.29 Å and 1 N at 2.43 Å. One O lies between the sites, with 1 N at 1.36 Å, 1 Mg at 2.01 Å, 1 Zr at 2.24 Å and 3 O at 2.59 to 2.84 Å. A 3-fold site of O is empty, 2.37 Å from the N, 2.34 Å from the Mg and 1.03 Å from the O.", "relaxation_energy_eV": {"HSE06": 1.39, "DD-r²SCAN": 1.44, "HISS": 1.52, "r²SCAN": 1.27}, "phonon_energy_meV": {"HSE06": 40, "DD-r²SCAN": 41, "HISS": 43, "r²SCAN": 40}, "Huang_Rhys_factor": {"HSE06": 31.0, "DD-r²SCAN": 31.0, "HISS": 32.0, "r²SCAN": 28.0}}], "electron_capture": {"reaction": "Mg_Hf–N_O(+1) + e⁻ → Mg_Hf–N_O(0)", "centre": "attractive", "energy_released_eV": {"HSE06": 3.5, "DD-r²SCAN": 3.84, "HISS": 3.85, "r²SCAN": 3.1}, "Marcus's_barrier_eV": {"HSE06": 0.82, "DD-r²SCAN": 1.02, "HISS": 0.9, "r²SCAN": 0.73}, "emitted_light_eV": {"HSE06": 2.11, "DD-r²SCAN": 2.4, "HISS": 2.33, "r²SCAN": 1.84}, "its_width_at_0_K_eV": {"HSE06": 0.6, "DD-r²SCAN": 0.61, "HISS": 0.63, "r²SCAN": 0.58}, "absorbed_light_that_frees_the_carrier_eV": {"HSE06": 4.86, "DD-r²SCAN": 5.25, "HISS": 5.36, "r²SCAN": 4.28}, "doubts_on_the_cross_section": "An attractive centre often captures much faster through its hydrogen-like states.", "direct_multiphonon_cross_section_at_300_K_cm²": {"HSE06": 5.5e-22, "DD-r²SCAN": 6.9e-24, "HISS": 7.6e-23, "r²SCAN": 1.7e-20}, "its_range_among_the_hybrids_in_decades": 1.9, "in_HSE06": {"coupling_eV_per_u½Å": 0.035, "coupling_taken_at": "Mg_Hf–N_O(0)", "Sommerfeld_factor_at_300_K": 9.2, "coefficient_at_300_K_cm³_per_s": 4.8e-15, "cross_section_cm²": {"150 K": 6.5e-23, "450 K": 7.4e-21}, "its_activation_energy_near_300_K_eV": 0.14}}, "hole_capture": {"reaction": "Mg_Hf–N_O(0) + h⁺ → Mg_Hf–N_O(+1)", "centre": "neutral", "energy_released_eV": {"HSE06": 2.12, "DD-r²SCAN": 2.49, "HISS": 2.64, "r²SCAN": 1.36}, "barrier_rests_on_an_extended_curve_in": "DD-r²SCAN and r²SCAN", "barrier_on_the_curves_eV": {"r²SCAN": 0.01}, "Marcus's_barrier_eV": {"HSE06": 0.1, "DD-r²SCAN": 0.2, "HISS": 0.21, "r²SCAN": 0.0}, "emitted_light_eV": {"HSE06": 0.76, "DD-r²SCAN": 1.08, "HISS": 1.13, "r²SCAN": 0.19}, "its_width_at_0_K_eV": {"HSE06": 0.58, "DD-r²SCAN": 0.6, "HISS": 0.62}, "absorbed_light_that_frees_the_carrier_eV": {"HSE06": 3.51, "DD-r²SCAN": 3.93, "HISS": 4.16, "r²SCAN": 2.63}, "direct_multiphonon_cross_section_at_300_K_cm²": {"HSE06": 8.5e-17, "DD-r²SCAN": 5.1e-18, "HISS": 5.1e-18, "r²SCAN": 1.4e-15}, "its_range_among_the_hybrids_in_decades": 1.2, "in_HSE06": {"coupling_eV_per_u½Å": 0.0098, "coupling_taken_at": "Mg_Hf–N_O(+1)", "Sommerfeld_factor_at_300_K": 1.0, "coefficient_at_300_K_cm³_per_s": 6.3e-10, "cross_section_cm²": {"150 K": 6.5e-17, "450 K": 1.2e-16}, "its_activation_energy_near_300_K_eV": 0.02}}, "agreement_between_methods": {"the_level_lies": {"in the gap's lower half": "HSE06, DD-r²SCAN, HISS and r²SCAN"}, "the_lower_barrier_on_the_curves_is": {"the hole's": "HSE06, DD-r²SCAN, HISS and r²SCAN"}, "the_electron's_capture_is": {"inverted": "HSE06, DD-r²SCAN, HISS and r²SCAN"}, "the_hole's_capture_is": {"inverted": "HSE06, DD-r²SCAN, HISS and r²SCAN"}, "range_of_λ_among_the_hybrids_as_percent_of_its_mean": 10}, "atoms_in_HSE06": {"orbital_that_takes_the_carrier": "By Löwdin's projections at x = 0.5 and one k-point, which can make like atoms differ, it has 45% on N1 (mostly p), 30% on O1 (mostly p), 7% on Zr1 (mostly d) and 6% on Hf1 (mostly d), and 1% on the half of the atoms that is furthest from the defect.", "bonds_and_near_distances_that_change_most_Å_from_+1_to_0": ["Zr1–N1 2.602 → 2.302", "Zr2–O1 2.395 → 2.239", "N1–O1 1.240 → 1.360", "Zr1–O9 2.146 → 2.263", "Zr2–N1 2.918 → 2.804", "Hf1–N1 2.316 → 2.203"], "columns": "atom | place at x = 0, in Å from the defect's middle | move to x = 1, in Å | moments at x = 0 and 1, in μB | Bader charges likewise", "nearest_atoms": ["Mg1 | -0.68 -0.86 0.44 | 0.03 0.14 0.01 | 0.03 0.02 | 1.76 1.76", "O1 | -0.56 0.98 -0.49 | 0.04 0.02 -0.09 | 0.55 0.18 | -0.70 -0.89", "O2 | -2.06 -1.49 1.61 | 0.02 0.03 -0.03 | 0.00 0.00 | -1.43 -1.42", "O3 | 0.65 -1.86 1.59 | 0.01 0.03 0.00 | 0.00 0.00 | -1.43 -1.42", "O4 | 0.53 -1.73 -1.02 | -0.02 -0.04 0.01 | 0.03 0.02 | -1.43 -1.42", "O5 | -2.22 -1.45 -1.00 | -0.02 -0.02 -0.02 | 0.01 0.00 | -1.40 -1.39", "Hf1 | 2.15 2.47 0.34 | -0.06 -0.06 -0.02 | 0.08 0.03 | 2.74 2.74", "O6 | -0.06 0.56 2.19 | 0.01 0.01 0.00 | 0.01 0.01 | -1.35 -1.36", "O7 | 0.47 3.29 -1.03 | -0.01 0.06 0.00 | 0.02 0.03 | -1.38 -1.37", "Zr1 | 1.73 -0.50 -2.40 | -0.07 0.05 0.06 | 0.05 0.01 | 2.71 2.71", "O8 | -0.01 0.61 -3.06 | 0.00 0.02 -0.09 | 0.01 0.01 | -1.35 -1.34", "Zr2 | -0.85 2.35 -2.43 | 0.03 -0.05 0.06 | 0.03 0.03 | 2.72 2.73", "O9 | 3.28 -1.41 -3.57 | 0.02 -0.01 0.00 | 0.00 0.00 | -1.38 -1.39"]}, "curves_in_HSE06": {"columns": "x | Q in u½Å | the cell's energy in eV above its own minimum, of Mg_Hf–N_O(+1) | of Mg_Hf–N_O(0). Brackets mark a point that the curve leaves out, as one charge's electrons are changing their state there or before it, and a dash one that wasn't obtained.", "points": ["-1.44 | -3.52 | 2.609 | (5.933)", "-1.07 | -2.62 | 1.409 | 4.557", "-0.71 | -1.74 | 0.609 | 3.159", "-0.35 | -0.86 | 0.147 | 1.999", "0.00 | 0.00 | 0.000 | 1.106", "0.25 | 0.61 | 0.070 | 0.629", "0.50 | 1.22 | 0.277 | 0.283", "0.75 | 1.84 | 0.614 | 0.072", "1.00 | 2.45 | 1.073 | 0.000", "1.35 | 3.31 | 1.899 | 0.148", "1.70 | 4.17 | (2.791) | 0.612", "2.05 | 5.02 | – | 1.413", "2.41 | 5.89 | – | 2.604"]}, "host_crystal": {"primitive_cell_Å": ["0.0000 5.0511 0.0000", "-0.0077 0.0000 5.0781", "5.2654 0.0000 -0.0080"], "supercell_matrix": [[-2, 1, -1], [1, -2, -1], [-1, -2, 1]], "nearest_image_Å": 12.5, "means_over_directions_in_r²SCAN": {"optical_permittivity": 4.88, "static_permittivity": 23.6, "mean_longitudinal_optical_phonon_meV": 83}, "masses_of_one_band_and_valley_in_HSE06": {"electron": {"density_of_states": 1.8, "harmonic_mean": 1.8}, "hole": {"density_of_states": 2.5, "harmonic_mean": 1.7}}}, "notes_on_the_results": {"notes_with_values_in_HSE06_unless_they_name_another_method": ["Mg_Hf–N_O(+1) is never the lowest charge (a negative U), by at least 0.19 eV: +2 and 0 are equal at 2.31 eV from the valence band's edge.", "In the search for starts Mg_Hf–N_O(+1) had another spin within 0.1 eV, so its spin is undecided.", "In r²SCAN the search's lowest Mg_Hf–N_O(+1) had a net spin of 0 μB, but that method's values here are at HSE06's spin."]}, "run_times": ["HSE06 relaxation and search for lower electronic states in our DFT code, 3 runs (144 atoms): 30 to 48 s each on one H100.", "HSE06 in our DFT code: both charges' relaxations, the points of both curves, and the searches for lower electronic states (144 atoms): 298 s on one H100.", "HSE06 relaxation of the perfect supercell, and band edges in the primitive cell, in our DFT code (144 atoms): 24 s on one H200.", "HSE06 electron–phonon couplings with the band edges in our DFT code (144 atoms): 197 s on one H100.", "DD-r²SCAN in our DFT code: both charges' relaxations, the points of both curves, and the searches for lower electronic states (144 atoms): 350 s on one H100.", "DD-r²SCAN relaxation of the perfect supercell, and band edges in the primitive cell, in our DFT code (144 atoms): 24 s on one H200.", "HISS in our DFT code: both charges' relaxations, the points of both curves, and the searches for lower electronic states (144 atoms): 404 s on one H100.", "HISS relaxation of the perfect supercell, and band edges in the primitive cell, in our DFT code (144 atoms): 34 s on one H200.", "r²SCAN in our DFT code: both charges' relaxations, the points of both curves, and the searches for lower electronic states (144 atoms): 1,532 s on 32 vCPUs (Intel Xeon 6975P-C).", "r²SCAN relaxation of the perfect supercell, and band edges in the primitive cell, in our DFT code (144 atoms): 17 s on 32 vCPUs (AMD EPYC)."]}